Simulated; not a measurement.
{"formula": "BaYCuO3", "space_group": "Cmcm", "property": "Bader charges", "method": {"name": "r²SCAN, with Bader's analysis of the density", "program": "our DFT code", "known_error": "In our tests on over 100 crystals, our DFT code's and VASP's mean charges of an element differed by 0.01 e in the median, and by about 0.3 e at most, in perchlorates, where our DFT code's match a calculation with all the electrons."}, "notes": ["Sites are numbered by element in the order of the structure's list, and are given only where an element's atoms differ by 0.05 e or more.", "A Bader charge is not an oxidation state: in a salt it's usually smaller, and in an alloy it also counts how the atoms share the space.", "Our own script averages the atoms' charges, and gives any maximum of the density on a bond between two like atoms of a non-metal or metalloid to those atoms.", "The remaining notes are on the crystal's structure and ground state.", "r²SCAN binds monovalent Cu in oxides too weakly against divalent Cu and the metal, by about 0.1 eV for each Cu atom in our test against measurement. So it makes Cu₂O unstable against CuO and Cu, though the real one is stable.", "r²SCAN puts Cu's and Ag's filled d levels too high, so such a compound's gap is typically 0.8 to 1.5 eV too narrow, and can close."], "structure": {"cell": {"a": 3.701, "b": 13.165, "c": 8.389}, "sites": [["Ba", "4c", 0, 0.3061, 0.25], ["Y", "4a", 0, 0, 0], ["Cu", "4c", 0, 0.606, 0.25], ["O", "4c", 0, 0.9373, 0.25], ["O", "8f", 0, 0.3902, 0.5354]], "relaxed_in": "r²SCAN", "starting_structure": "a calculated one from the Alexandria database"}, "values": {"mean_charges_e": {"Ba": 1.5, "Y": 2.2, "Cu": 0.45, "O": -1.38}, "charges_of_unlike_sites_e": {"O1": -1.43, "O2": -1.36}, "mean_basin_volumes_Å3": {"Ba": 26.0, "Y": 12.8, "Cu": 15.7, "O": 15.9}}, "ground_state": {"method": "r²SCAN", "program": "our DFT code", "energy_above_hull_meV_per_atom": 83, "magnetic_order": "none"}, "run_times": {"this_property": ["Our DFT code, r²SCAN single point with Bader charges (12 atoms, 240 k-points): 26 s on 4 vCPUs (AMD EPYC)."]}}